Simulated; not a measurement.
{"formula": "Ac4N2Se2S", "space_group": "C2/m", "property": "refractive index and optical absorption", "method": {"name": "r²SCAN+rVV10 by independent particles, moved to HSE06's gap, without excitons, local fields, phonons or spin–orbit coupling", "program": "dft", "known_error": "In our tests on 54 crystals with direct gaps over 1.2 eV, it missed the refractive index measured below the gap by 3% on average, while Abbe numbers were about a quarter too high, and absorption near the edge was often only half the measured."}, "notes": ["The onsets share the error of HSE06's gap. In our tests on 150 semiconductors to which it gave 1 to 4 eV, HSE06 missed the measured gap by 0.3 eV on average, and was up to about 1 eV too narrow in ionic ones.", "The remaining notes are on the crystal's structure and ground state.", "The gap in r²SCAN+rVV10 is typically 20 to 30% too narrow, by our tests."], "caution": "Some of these results are doubtful; see the notes after them.", "structure": {"cell": {"a": 16.003, "b": 4.195, "c": 7.639, "beta": 109.54}, "sites": [["Ac", "4i", 0.2135, 0, 0.1744], ["Ac", "4i", 0.4657, 0, 0.2453], ["N", "4i", 0.3282, 0, 0.0167], ["Se", "4i", 0.1259, 0, 0.5371], ["S", "2a", 0, 0, 0]], "relaxed_in": "r²SCAN+rVV10", "starting_structure": "a calculated one from the Alexandria database"}, "values": {"refractive_index_at_long_wavelengths": 2.51, "electronic_permittivity": 6.31, "refractive_index_at_589_nm": 2.71, "refractive_index_at_589_nm_by_polarisation": {"along b": 2.66, "at 10° from c": 2.69, "at 30° from a": 2.77}, "birefringence_at_long_wavelengths": 0.083, "birefringence_at_589_nm": 0.115, "abbe_number": null, "onset_of_direct_absorption_at_1_per_μm_eV": 2.36, "onset_above_band_gap_eV": 0.61, "onset_of_direct_absorption_at_10_per_μm_eV": 3.44, "direct_absorption_at_589_nm_per_μm": 0.34, "efficiency_of_an_ideal_solar_cell_0.5_μm_thick_by_direct_absorption_percent": 13.7}, "ground_state": {"method": "r²SCAN+rVV10", "program": "dft", "energy_above_hull_meV_per_atom": 17, "magnetic_order": "none"}, "notes_on_the_results": {"notes": ["Every transition is moved up by 0.52 eV, which makes the least direct gap 1.80 eV, as in HSE06. The band gap in HSE06 is 1.75 eV, and without phonons nothing is absorbed between the two.", "The transition across r²SCAN+rVV10's least direct gap, at Γ, is weak: its Kane energy 2|p|²/m is 0.02 eV, as a mean over polarisations. The first transition at that point whose mean Kane energy is 1 eV or more lies 1.55 eV higher.", "Direct absorption that is under 1 per μm, but can still matter in a thick piece, begins at the least direct gap of 1.80 eV.", "Some polarisation reaches 1 per μm at 2.13 eV, and at 2.47 eV all of them do, a spread of 0.34 eV. The first polarisation lies at 4° from a and the last along b, 90° apart. In between, the strongest absorption falls back to 2.0 per μm, at 2.34 eV.", "Up to 9 eV, the mean ε₂, smoothed by 0.1 eV, has peaks of 0.78 at 2.7 eV and 10 at 6.1 eV.", "Light of 589 nm lies above the direct gap, so the index there is the real part of a complex one, which we haven't tested and which can change fast with the wavelength. The mean index rises by 0.1589 from 656 to 486 nm, for an Abbe number of 10.7, which doesn't count, since the crystal absorbs at or near those wavelengths.", "Sunlight (AM1.5G) offers 21.1 mA/cm² above the band gap of 1.75 eV, of which a film 500 nm thick on a mirror, with no reflection at its front, absorbs 10.4. With only the radiative loss of a perfect absorber with that gap, a film's efficiency would be 13.7%."]}, "run_times": {"this_property": ["HSE06 single point with band energies (9 atoms, 80 k-points, bands at 3 k-points): 54 s on 32 vCPUs (Intel Xeon).", "r²SCAN+rVV10 single point with independent-particle optics, 2 runs (9 atoms, 80 k-points): 39 s (1 k-point for the optics, 63 empty bands) and 14 min (92 empty bands, k·p interpolation between the k-points) on 4 vCPUs.", "Together these used 87 vCPU-minutes."]}}